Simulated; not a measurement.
{"property": "migration barrier of a dopant or an impurity", "host": "BN", "host_structure": "zinc-blende", "guest": "P", "defect": "interstitial P", "charge": 1, "unpaired_electrons": 0, "choice_of_charge": "A rough first look in r²SCAN tried the charges +5, +3, +1 and −1. This one was taken as the lowest of those over part of the gap. It needn't be the stable one at a given Fermi level.", "definition": "The highest point of the lowest path that was found on which the guest can travel without end in at least one direction, counted from the defect's lowest form (a form is a relaxed local minimum), at a fixed charge and spin. As for diffusion in equilibrium, the path needn't pass through that form, though a guest that starts there has to get out of it first. The guest may take a host atom's site while that atom stays beside it (within 3.3 Å for the lowest form, unless the path has a lower one, and about 4.7 Å on the way, or 0.3 Å more in the larger cell). It leaves out the energy to form the defect, and any trapping at others.", "method": "Plane-wave PAW DFT in our DFT code, on the host's r²SCAN lattice, with the supercell fixed and all atoms free. Forms were relaxed from many starts and joined by climbing-image elastic bands, in r²SCAN at 420 eV, in 128 sites with one mean-value k-point. The search then went on from its low forms and hops in 432 sites with the Γ point. In all it took 233 relaxations and 220 bands in r²SCAN. r²SCAN's barrier is from single points on the deciding structures, at 520 eV with one mean-value k-point. This spin's search had no spin polarisation, but single points showed that the saddle that is highest as a closed shell is lower once opposite spins may part. So the path's hops were relaxed again with spin polarisation and no net moment (broken symmetry), from the highest down, until the one that sets the barrier had been. Each kept its ends fixed, and began from the triplet's moments with those on one side reversed. Such a state mixes the singlet with higher spins, and the barrier has no spin projection. The HSE06 runs that are listed aren't used. A charged cell has a uniform background, and no correction, which would nearly cancel in a barrier. There is no zero-point, thermal, spin–orbit or added dispersion term.", "known_errors": "Against measured barriers of interstitials, r²SCAN missed 13 in covalent semiconductors, mostly silicon, by 0.11 eV on average (at worst 0.75 too low); 5 of H, Li and He in TiO₂, SnO₂ and In₂O₃ by 0.42 eV on average (at worst 1.15 too low); and 10 loosely measured ones, most in nitrides, by 0.43 eV on average (at worst 1.15 too low). HSE06 did about as well. None was of a halogen or in HfO₂, ZrO₂ or Al₂O₃, and a measured barrier can include trapping or be along a harder direction. The search can miss a lower form or path. A second one, with other random starts and twice the effort, moved 3 of 97 barriers by over 0.1 eV. VASP, on the same structures, came within 0.02 eV of 18 r²SCAN barriers of closed-shell defects in hosts with a gap, on average, and 0.11 at worst. None of those checks was of a broken-symmetry barrier, which needn't be nearer the truth than the closed shell's.", "doubts": ["Some of these results are doubtful; see the notes after them."], "migration_barrier_eV": {"r2SCAN": 3.9, "HSE06": null}, "r2SCAN_barrier_is_for_travel": "at least along [1 1 2], and perhaps in more directions, which were calculated only with closed shells", "why_null": {"HSE06": "HSE06 was run only as a closed shell, which in r²SCAN isn't the lowest electronic state at one or more of this path's saddles."}, "directions": null, "path": {"about": "Structures and energies here are r²SCAN's as relaxed, before the final single points, and energies count from form A. A letter stands for all of a form's copies by symmetry, and a hop may be taken either way. Up to five of the lowest forms are listed, with those on the path. Other atoms than those named may lie well off their sites. A hop with an expectation of S² was relaxed with spin polarisation, but for its ends, which keep the closed shell's structures, so that their energies are upper bounds. The forms and any other hops are closed shells. Apart from form A they may be too high for that reason, and so can't be ranked against the spin-polarised hops. The record's other entries that were calculated only with closed shells, such as its directions, are null.", "forms": {"A": {"r2SCAN_energy_eV": 0.0, "is": "P 0.4 Å from a site of B, with a displaced B atom 1.9 Å from it. Nearest to the guest are 4 N at 1.69 to 1.88 Å and 1 B at 1.89 Å."}, "B": {"r2SCAN_energy_eV": 0.8, "is": "P on a site of N, with a displaced N atom 1.6 Å from it. Nearest to the guest are 1 N at 1.59 Å and 3 B at 1.75 to 1.86 Å."}, "C": {"r2SCAN_energy_eV": 0.99, "is": "P on a site of B, with a displaced B atom 3.0 Å from it. Nearest to the guest are 5 N at 1.67 to 1.75 Å."}, "D": {"r2SCAN_energy_eV": 1.07, "is": "P on a site of B, with a displaced B atom 1.7 Å from it. Nearest to the guest are 3 N at 1.68 to 1.69 Å and 1 B at 1.71 Å."}, "E": {"r2SCAN_energy_eV": 1.13, "is": "P on a site of B, with a displaced B atom 1.7 Å from it. Nearest to the guest are 4 N at 1.67 to 1.77 Å and 1 B at 1.73 Å."}, "F": {"r2SCAN_energy_eV": 2.53, "is": "P 0.7 Å from a site of N, with a displaced N atom 1.5 Å from it. Nearest to the guest are 1 N at 1.49 Å, 2 B at 1.73 Å, 1 N at 1.77 Å and 1 B at 2.06 Å."}, "G": {"r2SCAN_energy_eV": 2.84, "is": "P 0.8 Å from a site of B, with a displaced B atom 1.6 Å from it. Nearest to the guest are 2 N at 1.63 Å, 1 B at 1.65 Å and 1 B at 1.96 Å."}, "H": {"r2SCAN_energy_eV": 2.86, "is": "P 0.9 Å from a site of N. Nearest to the guest are 1 N at 1.52 Å, 2 B at 1.66 to 1.79 Å and 1 N at 1.74 Å."}, "I": {"r2SCAN_energy_eV": 2.91, "is": "P 0.6 Å from a site of N, with a displaced N atom 1.4 Å from it. Nearest to the guest are 1 N at 1.45 Å and 2 B at 1.70 Å."}}, "hops": [{"hop": 1, "between": ["F", "H"], "largest_moves": "B by 0.7 Å and P by 0.5 Å", "r2SCAN_energies_along_it_eV": [2.53, 2.64, 2.92, 3.05, 2.86]}, {"hop": 2, "between": ["H", "I"], "largest_moves": "P by 1.3 Å", "r2SCAN_energies_along_it_eV": [2.86, 3.23, 3.23, 2.9, 2.91]}, {"hop": 3, "between": ["H", "G"], "largest_moves": "N by 0.6 Å and P by 0.5 Å", "r2SCAN_energies_along_it_eV": [2.86, 3.01, 3.23, 3.0, 2.84]}, {"hop": 4, "between": ["G", "G"], "largest_moves": "P by 1.1 Å", "r2SCAN_energies_along_it_eV": [2.84, 3.05, 3.9, 3.26, 2.84], "is_the_highest": true, "its_moments_or_occupations_change_on_the_way": true, "expectation_of_S_squared_at_its_saddle": 0.64}], "a_sequence_of_hops_that_repeats": [1, 2, 2, 3, 4, 3, 1], "at_the_highest_saddle": "Nearest to the guest are 2 N at 1.63 Å and 1 B at 1.64 Å."}, "r2SCAN_as_relaxed_by_sites_in_the_supercell_eV": {"432": 3.9}, "structures": {"about": "The cells are the host's r²SCAN ones. The atoms are those within 4.5 Å of the guest, in Å from it, as r²SCAN relaxed them. The saddle needn't lie beside the lowest form.", "space_group": "F-43m (216)", "conventional_cell_ang": [[3.61, 0.0, 0.0], [0.0, 3.61, 0.0], [0.0, 0.0, 3.61]], "supercell_ang": [[0.0, 10.829, 10.829], [10.829, 0.0, 10.829], [10.829, 10.829, 0.0]], "lowest_form": ["P 0.00 0.00 0.00", "N 0.71 1.25 -0.87", "N -1.25 -0.71 -0.87", "N 0.66 -0.66 1.49", "N -1.12 1.12 1.02", "B 1.28 -1.28 -0.55", "B 1.58 -1.58 0.85", "B 1.61 0.32 -1.84", "B -0.32 -1.61 -1.84", "B -2.10 -1.58 0.12", "B 1.58 2.10 0.12", "B -0.31 -1.59 2.12", "B 1.59 0.32 2.12", "B -2.11 0.27 -1.73", "B -0.27 2.11 -1.73", "N 2.52 -0.56 -1.00", "N 0.55 -2.52 -1.00", "N 0.63 -0.63 -2.68", "B -2.06 0.23 1.94", "B -0.23 2.06 1.94", "N -1.14 -2.43 1.03", "N 2.43 1.14 1.03", "B -2.05 2.05 0.11", "N -1.16 1.16 -2.60", "N -2.96 -0.66 1.02", "N 0.66 2.96 1.02", "N -1.20 -0.66 2.91", "N 0.66 1.21 2.91", "N -2.96 1.16 -0.79", "N -1.16 2.96 -0.79", "B -0.25 -3.35 0.09", "B 3.35 0.25 0.09", "B -0.27 0.27 -3.54", "N 2.53 -2.53 1.24", "B -0.26 0.27 3.79", "N 2.47 1.21 -2.67", "N -1.21 -2.47 -2.67", "B -3.87 0.25 0.12", "B -0.25 3.87 0.12", "N 0.64 -2.50 2.93", "N 2.50 -0.63 2.93", "N -2.97 -2.47 -0.79", "N 2.47 2.97 -0.79", "N -2.98 -0.65 -2.61", "N 0.65 2.98 -2.61", "B 3.38 -1.54 -1.76", "B 1.54 -3.38 -1.76", "B 1.55 -1.55 -3.54", "N -2.95 1.15 2.82", "N -1.15 2.95 2.82", "B 1.55 -3.42 2.04", "B 3.42 -1.55 2.04", "N -2.95 2.95 1.02", "B -2.08 -3.37 -1.71", "B 3.37 2.08 -1.71", "N 2.46 -2.46 -2.63", "B -2.06 -3.36 1.94", "B -2.09 -1.55 -3.54", "B 1.55 2.09 -3.54", "B 3.36 2.06 1.94", "B 1.56 -1.56 3.80", "N 0.66 -4.24 1.03", "N 4.24 -0.66 1.03", "N -1.16 -4.26 -0.79", "N 4.26 1.16 -0.79"], "highest_saddle": ["P 0.00 0.00 0.00", "N 1.04 -1.22 0.28", "N -1.22 1.04 0.28", "B -0.09 -0.09 -1.64", "B 1.85 -0.11 1.04", "B -0.11 1.85 1.04", "B -0.05 -2.00 1.03", "B -2.00 -0.05 1.03", "N 0.83 0.83 1.93", "N -0.98 -0.98 1.90", "N 0.88 0.88 -2.05", "N -1.05 -1.05 -2.03", "B 1.70 1.70 -0.87", "N 2.63 0.80 0.04", "N 0.80 2.63 0.04", "B 1.78 -1.94 -0.86", "B -1.94 1.78 -0.86", "B -1.87 -1.87 -0.88", "B -0.08 -0.08 2.82", "N -0.96 -2.78 0.04", "N -2.78 -0.96 0.04", "N 2.62 -0.98 -1.78", "N -0.98 2.62 -1.78", "B 1.79 -0.09 -2.80", "B -0.09 1.79 -2.80", "N 0.82 -2.78 -1.78", "N -2.78 0.82 -1.78", "B -0.07 -1.95 -2.79", "B -1.95 -0.07 -2.79", "N 2.70 -0.99 1.92", "N -0.99 2.70 1.92", "N 0.84 -2.85 1.92", "N -2.85 0.84 1.92", "B 3.54 -0.09 -0.87", "B -0.09 3.54 -0.87", "B 1.74 1.74 2.79", "B -0.07 -3.69 -0.87", "B -3.69 -0.07 -0.87", "B 1.75 -1.90 2.80", "B -1.90 1.75 2.80", "B -1.90 -1.90 2.78", "N 0.84 -1.00 -3.65", "N -1.01 0.84 -3.65", "N 2.67 -2.82 0.04", "N -2.82 2.67 0.04", "N 0.83 -0.99 3.68", "N -0.99 0.83 3.68", "B 3.54 1.73 0.95", "B 1.73 3.54 0.95", "N 2.62 2.62 -1.77", "N 2.63 2.63 1.85", "B 3.56 -1.90 0.96", "B -1.90 3.56 0.96", "B 1.74 -3.72 0.96", "B -3.72 1.74 0.96", "B -1.88 -3.69 0.94", "B -3.69 -1.88 0.94", "N -2.78 -2.78 -1.77", "N -2.78 -2.78 1.85"]}, "notes_on_the_results": {"doubts": ["The path was chosen, and its forms were relaxed, as closed shells. Only its highest hops were then relaxed with spin polarisation, so another path could be lower."]}, "warnings_in_any_run_including_those_set_aside": {"cutoff_below_recommended": "The cutoff of 420 eV is below the recommended 500 eV.", "neb_end_point": "The last end point is at least 0.108 eV higher than another geometry on the same side of the energy maximum, so the barrier from this end point is underestimated.", "lost_moment": "An atom or the cell lost its initial magnetic moment.", "neb_electronic_states": "The barrier may be based on energies from two different electronic states."}, "run_times": ["a first look at one charge, with several r²SCAN relaxations side by side, in our DFT code (129 atoms): 207 s on 16 vCPUs (AMD EPYC).", "a stretch of the search, which is many r²SCAN relaxations and elastic bands, in our DFT code, 6 runs (129 to 433 atoms): 791 to 6,642 s each on 16 vCPUs (AMD EPYC).", "r²SCAN single point, in our DFT code, 2 runs (129 atoms): 15 to 17 s each on 16 vCPUs (AMD EPYC).", "r²SCAN single point, at the higher cutoff and on the finer mesh, in our DFT code, 4 runs (433 atoms): 50 to 83 s each on 16 vCPUs (AMD EPYC).", "relaxations in r²SCAN and then in HSE06, in our DFT code (129 atoms): 54 s on 16 vCPUs (AMD EPYC).", "elastic bands in r²SCAN and then in HSE06, with their ends' relaxations, in our DFT code, 3 runs (129 atoms): 280 to 528 s each on 16 vCPUs (AMD EPYC).", "HSE06 single point, in our DFT code (129 atoms): 32 s on 16 vCPUs (AMD EPYC).", "r²SCAN single points that test a closed shell against spin-polarised states, in our DFT code (433 atoms): 278 s on 16 vCPUs (AMD EPYC).", "r²SCAN elastic band with opposite spins free to part, with its single points, in our DFT code (433 atoms): 2,356 s on 16 vCPUs (Intel Xeon).", "r²SCAN and HSE06 single points that test a closed shell against spin-polarised states, in our DFT code, 2 runs (129 atoms): 351 to 380 s each on 16 vCPUs (AMD EPYC)."]}